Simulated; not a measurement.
{"series": "Ions by the loss of Me from MMeCl2, in the gas", "what_changes": "the central atom, M", "about": "These values are gathered from the members' own records, and the series may have further members that aren't given here. A pair of members is compared in the methods that have both. The methods disagree on it if two put it in opposite orders, each by more than any stated margin, and it's otherwise too close to tell if one is within that margin. Signs are counted likewise. A percentage is null where the mean size is within the margin. Agreement between methods doesn't show that they're right.", "quantities": [{"quantity": "the threshold at 0 K of dissociative attachment, with the electron on what is lost, in eV", "methods_and_checks": ["A threshold is the least energy that an electron has to bring for the parts at rest, with no barrier or resonance calculated, and a negative one means that the step gives out energy. Single points in PySCF, in a triple-zeta basis with diffuse functions (quadruple zeta for CCSD(T)), on ωB97X-D3(BJ) structures, with a shared spin–orbit shift and, unless the value is vertical, zero-point energy. A member may never have been made. Each ion has the lowest form that any start reached. Other isomers weren't searched for, and may lie lower. Thresholds of attachment aren't checked against measurements."], "members": [{"member": "e⁻ + YMeCl2 → YCl2 + CH3⁻", "ωB97M-V": 2.92, "PBE0-D3(BJ)": 2.89, "r²SCAN-D4": 2.85, "B2GP-PLYP-D3(BJ)": 2.83, "CCSD(T)": 2.84}, {"member": "e⁻ + LaMeCl2 → LaCl2 + CH3⁻", "ωB97M-V": 2.82, "PBE0-D3(BJ)": 2.78, "r²SCAN-D4": 2.69, "B2GP-PLYP-D3(BJ)": 2.7, "CCSD(T)": 2.71}, {"member": "e⁻ + TiMeCl2 → TiCl2 + CH3⁻", "ωB97M-V": 2.42, "PBE0-D3(BJ)": 2.55, "r²SCAN-D4": 2.64, "B2GP-PLYP-D3(BJ)": 2.5, "CCSD(T)": 2.54}, {"member": "e⁻ + ZrMeCl2 → ZrCl2 + CH3⁻", "ωB97M-V": 3.12, "PBE0-D3(BJ)": 3.16, "r²SCAN-D4": 3.11, "B2GP-PLYP-D3(BJ)": 3.17, "CCSD(T)": 3.11}, {"member": "e⁻ + HfMeCl2 → HfCl2 + CH3⁻", "note": "In the reference determinant of CCSD(T), HfCl2 is a mixture of spins (⟨S²⟩ is 0.51, against 0.00 for a pure singlet), which makes CCSD(T) and B2GP-PLYP-D3(BJ) less sure.", "ωB97M-V": 2.98, "PBE0-D3(BJ)": 3.26, "r²SCAN-D4": 3.32, "B2GP-PLYP-D3(BJ)": 3.16, "CCSD(T)": 2.98}, {"member": "e⁻ + TaMeCl2 → TaCl2 + CH3⁻", "note": "The methods disagree on the spin of TaMeCl2: the singlet is lower in ωB97M-V, by up to 0.02 eV. The relaxed TaMeCl2 is taken as the triplet in every method. The methods disagree on the spin of TaCl2: the doublet is lower in ωB97M-V, by up to 0.03 eV. The relaxed TaCl2 is taken as the quartet in every method.", "ωB97M-V": 3.06, "PBE0-D3(BJ)": 3.08, "r²SCAN-D4": 3.06, "B2GP-PLYP-D3(BJ)": 3.07, "CCSD(T)": 2.91}, {"member": "e⁻ + MoMeCl2 → MoCl2 + CH3⁻", "ωB97M-V": 2.41, "PBE0-D3(BJ)": 2.53, "r²SCAN-D4": 2.51, "B2GP-PLYP-D3(BJ)": 2.53, "CCSD(T)": 2.4}, {"member": "e⁻ + RuMeCl2 → RuCl2 + CH3⁻", "ωB97M-V": 1.79, "PBE0-D3(BJ)": 1.98, "r²SCAN-D4": 2.08, "B2GP-PLYP-D3(BJ)": 1.94, "CCSD(T)": 1.86}, {"member": "e⁻ + RhMeCl2 → RhCl2 + CH3⁻", "note": "The methods disagree on the spin of RhMeCl2: the singlet is lower in B2GP-PLYP-D3(BJ), by up to 0.07 eV. The relaxed RhMeCl2 is taken as the triplet in every method.", "ωB97M-V": 1.8, "PBE0-D3(BJ)": 2.01, "r²SCAN-D4": 2.25, "B2GP-PLYP-D3(BJ)": 2.07, "CCSD(T)": 2.0}, {"member": "e⁻ + IrMeCl2 → IrCl2 + CH3⁻", "ωB97M-V": 2.19, "PBE0-D3(BJ)": 2.45, "r²SCAN-D4": 2.49, "B2GP-PLYP-D3(BJ)": 2.43, "CCSD(T)": 2.3}, {"member": "e⁻ + BMeCl2 → BCl2 + CH3⁻", "ωB97M-V": 4.56, "PBE0-D3(BJ)": 4.48, "r²SCAN-D4": 4.3, "B2GP-PLYP-D3(BJ)": 4.49, "CCSD(T)": 4.44}, {"member": "e⁻ + AlMeCl2 → AlCl2 + CH3⁻", "ωB97M-V": 3.61, "PBE0-D3(BJ)": 3.5, "r²SCAN-D4": 3.42, "B2GP-PLYP-D3(BJ)": 3.54, "CCSD(T)": 3.53}, {"member": "e⁻ + GaMeCl2 → GaCl2 + CH3⁻", "ωB97M-V": 3.16, "PBE0-D3(BJ)": 3.19, "r²SCAN-D4": 3.1, "B2GP-PLYP-D3(BJ)": 3.22, "CCSD(T)": 3.21}, {"member": "e⁻ + InMeCl2 → InCl2 + CH3⁻", "ωB97M-V": 2.65, "PBE0-D3(BJ)": 2.64, "r²SCAN-D4": 2.53, "B2GP-PLYP-D3(BJ)": 2.66, "CCSD(T)": 2.64}, {"member": "e⁻ + SiMeCl2 → SiCl2 + CH3⁻", "ωB97M-V": 1.85, "PBE0-D3(BJ)": 2.24, "r²SCAN-D4": 2.26, "B2GP-PLYP-D3(BJ)": 2.08, "CCSD(T)": 1.94}, {"member": "e⁻ + GeMeCl2 → GeCl2 + CH3⁻", "ωB97M-V": 1.16, "PBE0-D3(BJ)": 1.39, "r²SCAN-D4": 1.37, "B2GP-PLYP-D3(BJ)": 1.29, "CCSD(T)": 1.2}, {"member": "e⁻ + SnMeCl2 → SnCl2 + CH3⁻", "ωB97M-V": 0.92, "PBE0-D3(BJ)": 1.06, "r²SCAN-D4": 1.04, "B2GP-PLYP-D3(BJ)": 0.91, "CCSD(T)": 0.86}], "agreement": {"margin": 0.05, "all methods": {"on_each_member's_sign": {"agree": 17, "disagree": 0}, "on_each_pair's_order": {"agree": 121, "disagree": 5, "too_close_to_tell": 10}}, "PBE0-D3(BJ) against ωB97M-V": {"on_each_member's_sign": {"agree": 17, "disagree": 0}, "on_each_pair's_order": {"agree": 129, "disagree": 3, "too_close_to_tell": 4}, "mean_difference": 0.104, "mean_absolute_difference_as_percent_of_the_mean_size": 5.3, "mean_absolute_difference_in_changes_between_members_as_percent_of_their_mean_size": 16.2}, "r²SCAN-D4 against ωB97M-V": {"on_each_member's_sign": {"agree": 17, "disagree": 0}, "on_each_pair's_order": {"agree": 122, "disagree": 4, "too_close_to_tell": 10}, "mean_difference": 0.0941, "mean_absolute_difference_as_percent_of_the_mean_size": 7.6, "mean_absolute_difference_in_changes_between_members_as_percent_of_their_mean_size": 25.3}, "B2GP-PLYP-D3(BJ) against ωB97M-V": {"on_each_member's_sign": {"agree": 17, "disagree": 0}, "on_each_pair's_order": {"agree": 129, "disagree": 1, "too_close_to_tell": 6}, "mean_difference": 0.0688, "mean_absolute_difference_as_percent_of_the_mean_size": 4.4, "mean_absolute_difference_in_changes_between_members_as_percent_of_their_mean_size": 14.0}, "CCSD(T) against ωB97M-V": {"on_each_member's_sign": {"agree": 17, "disagree": 0}, "on_each_pair's_order": {"agree": 131, "disagree": 1, "too_close_to_tell": 4}, "mean_difference": 0.00294, "mean_absolute_difference_as_percent_of_the_mean_size": 3.0, "mean_absolute_difference_in_changes_between_members_as_percent_of_their_mean_size": 11.0}}}, {"quantity": "the threshold at 0 K of dissociative ionisation, in eV", "methods_and_checks": ["A threshold is the least energy that an electron has to bring for the parts at rest, with no barrier or resonance calculated, and a negative one means that the step gives out energy. Single points in PySCF, in a triple-zeta basis with diffuse functions (quadruple zeta for CCSD(T)), on ωB97X-D3(BJ) structures, with a shared spin–orbit shift and, unless the value is vertical, zero-point energy. A member may never have been made. Each ion has the lowest form that any start reached. Other isomers weren't searched for, and may lie lower. The check that follows covers only the members that are marked as within it. On 16 measured thresholds of dissociative ionisation (of halomethanes, three hydrides and three carbonyls), ωB97M-V is off by a mean of 0.25 eV (2.1%), which passes the limit of 3% that was set beforehand, as do its trends."], "members": [{"member": "e⁻ + YMeCl2 → YCl2⁺ + CH3 + 2 e⁻", "ωB97M-V": 9.53, "PBE0-D3(BJ)": 9.39, "r²SCAN-D4": 9.24, "B2GP-PLYP-D3(BJ)": 9.41, "CCSD(T)": 9.53}, {"member": "e⁻ + LaMeCl2 → LaCl2⁺ + CH3 + 2 e⁻", "ωB97M-V": 8.72, "PBE0-D3(BJ)": 8.64, "r²SCAN-D4": 8.5, "B2GP-PLYP-D3(BJ)": 8.61, "CCSD(T)": 8.7}, {"member": "e⁻ + ZrMeCl2 → ZrCl2⁺ + CH3 + 2 e⁻", "ωB97M-V": 10.37, "PBE0-D3(BJ)": 10.31, "r²SCAN-D4": 10.18, "B2GP-PLYP-D3(BJ)": 10.35, "CCSD(T)": 10.42}, {"member": "e⁻ + HfMeCl2 → HfCl2⁺ + CH3 + 2 e⁻", "ωB97M-V": 10.7, "PBE0-D3(BJ)": 10.59, "r²SCAN-D4": 10.53, "B2GP-PLYP-D3(BJ)": 10.58, "CCSD(T)": 10.65}, {"member": "e⁻ + TaMeCl2 → TaCl2⁺ + CH3 + 2 e⁻", "note": "The methods disagree on the spin of TaMeCl2: the singlet is lower in ωB97M-V, by up to 0.02 eV. The relaxed TaMeCl2 is taken as the triplet in every method.", "ωB97M-V": 10.83, "PBE0-D3(BJ)": 10.76, "r²SCAN-D4": 10.62, "B2GP-PLYP-D3(BJ)": 10.72, "CCSD(T)": 10.78}, {"member": "e⁻ + MoMeCl2 → MoCl2⁺ + CH3 + 2 e⁻", "ωB97M-V": 11.15, "PBE0-D3(BJ)": 11.09, "r²SCAN-D4": 10.91, "B2GP-PLYP-D3(BJ)": 11.04, "CCSD(T)": 11.08}, {"member": "e⁻ + RuMeCl2 → RuCl2⁺ + CH3 + 2 e⁻", "ωB97M-V": 11.62, "PBE0-D3(BJ)": 11.56, "r²SCAN-D4": 11.38, "B2GP-PLYP-D3(BJ)": 11.54, "CCSD(T)": 11.69}, {"member": "e⁻ + RhMeCl2 → RhCl2⁺ + CH3 + 2 e⁻", "note": "The methods disagree on the spin of RhMeCl2: the singlet is lower in B2GP-PLYP-D3(BJ), by up to 0.07 eV. The relaxed RhMeCl2 is taken as the triplet in every method. The methods disagree on the spin of RhCl2⁺: the triplet is lower in ωB97M-V, by up to 0.05 eV. The relaxed RhCl2⁺ is taken as the quintet in every method.", "ωB97M-V": 12.19, "PBE0-D3(BJ)": 11.94, "r²SCAN-D4": 11.79, "B2GP-PLYP-D3(BJ)": 11.93, "CCSD(T)": 12.18}, {"member": "e⁻ + IrMeCl2 → IrCl2⁺ + CH3 + 2 e⁻", "ωB97M-V": 12.32, "PBE0-D3(BJ)": 12.15, "r²SCAN-D4": 12.08, "B2GP-PLYP-D3(BJ)": 12.27, "CCSD(T)": 12.33}, {"member": "e⁻ + BMeCl2 → BCl2⁺ + CH3 + 2 e⁻", "ωB97M-V": 11.82, "PBE0-D3(BJ)": 11.85, "r²SCAN-D4": 11.65, "B2GP-PLYP-D3(BJ)": 11.74, "CCSD(T)": 11.84}, {"member": "e⁻ + AlMeCl2 → AlCl2⁺ + CH3 + 2 e⁻", "ωB97M-V": 11.4, "PBE0-D3(BJ)": 11.37, "r²SCAN-D4": 11.25, "B2GP-PLYP-D3(BJ)": 11.31, "CCSD(T)": 11.4}, {"member": "e⁻ + GaMeCl2 → GaCl2⁺ + CH3 + 2 e⁻", "ωB97M-V": 11.34, "PBE0-D3(BJ)": 11.29, "r²SCAN-D4": 11.24, "B2GP-PLYP-D3(BJ)": 11.28, "CCSD(T)": 11.38}, {"member": "e⁻ + InMeCl2 → InCl2⁺ + CH3 + 2 e⁻", "ωB97M-V": 10.8, "PBE0-D3(BJ)": 10.71, "r²SCAN-D4": 10.64, "B2GP-PLYP-D3(BJ)": 10.74, "CCSD(T)": 10.82}, {"member": "e⁻ + SiMeCl2 → SiCl2⁺ + CH3 + 2 e⁻", "ωB97M-V": 11.53, "PBE0-D3(BJ)": 11.62, "r²SCAN-D4": 11.46, "B2GP-PLYP-D3(BJ)": 11.53, "CCSD(T)": 11.62}, {"member": "e⁻ + GeMeCl2 → GeCl2⁺ + CH3 + 2 e⁻", "ωB97M-V": 11.34, "PBE0-D3(BJ)": 11.34, "r²SCAN-D4": 11.23, "B2GP-PLYP-D3(BJ)": 11.32, "CCSD(T)": 11.41}, {"member": "e⁻ + SnMeCl2 → SnCl2⁺ + CH3 + 2 e⁻", "ωB97M-V": 10.91, "PBE0-D3(BJ)": 10.84, "r²SCAN-D4": 10.73, "B2GP-PLYP-D3(BJ)": 10.83, "CCSD(T)": 10.92}], "agreement": {"margin": 0.05, "all methods": {"on_each_member's_sign": {"agree": 16, "disagree": 0}, "on_each_pair's_order": {"agree": 115, "disagree": 1, "too_close_to_tell": 4}}, "PBE0-D3(BJ) against ωB97M-V": {"on_each_member's_sign": {"agree": 16, "disagree": 0}, "on_each_pair's_order": {"agree": 116, "disagree": 1, "too_close_to_tell": 3}, "mean_difference": -0.07, "mean_absolute_difference_as_percent_of_the_mean_size": 0.8, "mean_absolute_difference_in_changes_between_members_as_percent_of_their_mean_size": 8.5}, "r²SCAN-D4 against ωB97M-V": {"on_each_member's_sign": {"agree": 16, "disagree": 0}, "on_each_pair's_order": {"agree": 115, "disagree": 1, "too_close_to_tell": 4}, "mean_difference": -0.196, "mean_absolute_difference_as_percent_of_the_mean_size": 1.8, "mean_absolute_difference_in_changes_between_members_as_percent_of_their_mean_size": 8.7}, "B2GP-PLYP-D3(BJ) against ωB97M-V": {"on_each_member's_sign": {"agree": 16, "disagree": 0}, "on_each_pair's_order": {"agree": 115, "disagree": 0, "too_close_to_tell": 5}, "mean_difference": -0.0856, "mean_absolute_difference_as_percent_of_the_mean_size": 0.8, "mean_absolute_difference_in_changes_between_members_as_percent_of_their_mean_size": 6.1}, "CCSD(T) against ωB97M-V": {"on_each_member's_sign": {"agree": 16, "disagree": 0}, "on_each_pair's_order": {"agree": 116, "disagree": 0, "too_close_to_tell": 4}, "mean_difference": 0.0112, "mean_absolute_difference_as_percent_of_the_mean_size": 0.3, "mean_absolute_difference_in_changes_between_members_as_percent_of_their_mean_size": 5.3}}}, {"quantity": "the threshold at 0 K of dissociative attachment, with the electron on what remains, in eV", "methods_and_checks": ["A threshold is the least energy that an electron has to bring for the parts at rest, with no barrier or resonance calculated, and a negative one means that the step gives out energy. Single points in PySCF, in a triple-zeta basis with diffuse functions (quadruple zeta for CCSD(T)), on ωB97X-D3(BJ) structures, with a shared spin–orbit shift and, unless the value is vertical, zero-point energy. A member may never have been made. Each ion has the lowest form that any start reached. Other isomers weren't searched for, and may lie lower. Thresholds of attachment aren't checked against measurements."], "members": [{"member": "e⁻ + YMeCl2 → YCl2⁻ + CH3", "ωB97M-V": 1.38, "PBE0-D3(BJ)": 1.46, "r²SCAN-D4": 1.53, "B2GP-PLYP-D3(BJ)": 1.26, "CCSD(T)": 1.25}, {"member": "e⁻ + LaMeCl2 → LaCl2⁻ + CH3", "ωB97M-V": 1.59, "PBE0-D3(BJ)": 1.58, "r²SCAN-D4": 1.37, "B2GP-PLYP-D3(BJ)": 1.39, "CCSD(T)": 1.3}, {"member": "e⁻ + ZrMeCl2 → ZrCl2⁻ + CH3", "ωB97M-V": 1.62, "PBE0-D3(BJ)": 1.82, "r²SCAN-D4": 1.65, "B2GP-PLYP-D3(BJ)": 1.65, "CCSD(T)": 1.58}, {"member": "e⁻ + HfMeCl2 → HfCl2⁻ + CH3", "ωB97M-V": 1.78, "PBE0-D3(BJ)": 1.91, "r²SCAN-D4": 1.95, "B2GP-PLYP-D3(BJ)": 1.76, "CCSD(T)": 1.69}, {"member": "e⁻ + TaMeCl2 → TaCl2⁻ + CH3", "note": "The methods disagree on the spin of TaMeCl2: the singlet is lower in ωB97M-V, by up to 0.02 eV. The relaxed TaMeCl2 is taken as the triplet in every method. The methods disagree on the spin of TaCl2⁻: the singlet is lower in r²SCAN-D4, by up to 0.10 eV. The relaxed TaCl2⁻ is taken as the triplet in every method.", "ωB97M-V": 1.41, "PBE0-D3(BJ)": 1.66, "r²SCAN-D4": 1.73, "B2GP-PLYP-D3(BJ)": 1.46, "CCSD(T)": 1.34}, {"member": "e⁻ + MoMeCl2 → MoCl2⁻ + CH3", "ωB97M-V": 0.11, "PBE0-D3(BJ)": 0.07, "r²SCAN-D4": 0.05, "B2GP-PLYP-D3(BJ)": 0.12, "CCSD(T)": 0.01}, {"member": "e⁻ + RuMeCl2 → RuCl2⁻ + CH3", "ωB97M-V": -0.9, "PBE0-D3(BJ)": -0.57, "r²SCAN-D4": -0.52, "B2GP-PLYP-D3(BJ)": -0.78, "CCSD(T)": -0.74}, {"member": "e⁻ + RhMeCl2 → RhCl2⁻ + CH3", "note": "The methods disagree on the spin of RhMeCl2: the singlet is lower in B2GP-PLYP-D3(BJ), by up to 0.07 eV. The relaxed RhMeCl2 is taken as the triplet in every method.", "ωB97M-V": -1.53, "PBE0-D3(BJ)": -1.24, "r²SCAN-D4": -1.07, "B2GP-PLYP-D3(BJ)": -1.44, "CCSD(T)": -1.33}, {"member": "e⁻ + IrMeCl2 → IrCl2⁻ + CH3", "ωB97M-V": -0.8, "PBE0-D3(BJ)": -0.56, "r²SCAN-D4": -0.52, "B2GP-PLYP-D3(BJ)": -0.68, "CCSD(T)": -0.71}, {"member": "e⁻ + BMeCl2 → BCl2⁻ + CH3", "ωB97M-V": 3.19, "PBE0-D3(BJ)": 3.25, "r²SCAN-D4": 3.08, "B2GP-PLYP-D3(BJ)": 3.21, "CCSD(T)": 3.06}, {"member": "e⁻ + AlMeCl2 → AlCl2⁻ + CH3", "ωB97M-V": 1.23, "PBE0-D3(BJ)": 1.21, "r²SCAN-D4": 1.2, "B2GP-PLYP-D3(BJ)": 1.25, "CCSD(T)": 1.23}, {"member": "e⁻ + GaMeCl2 → GaCl2⁻ + CH3", "ωB97M-V": 0.1, "PBE0-D3(BJ)": 0.14, "r²SCAN-D4": 0.02, "B2GP-PLYP-D3(BJ)": 0.14, "CCSD(T)": 0.16}, {"member": "e⁻ + InMeCl2 → InCl2⁻ + CH3", "ωB97M-V": -0.6, "PBE0-D3(BJ)": -0.64, "r²SCAN-D4": -0.8, "B2GP-PLYP-D3(BJ)": -0.74, "CCSD(T)": -0.66}, {"member": "e⁻ + SiMeCl2 → SiCl2⁻ + CH3", "ωB97M-V": 0.83, "PBE0-D3(BJ)": 0.87, "r²SCAN-D4": 0.79, "B2GP-PLYP-D3(BJ)": 0.86, "CCSD(T)": 0.83}, {"member": "e⁻ + GeMeCl2 → GeCl2⁻ + CH3", "ωB97M-V": -0.2, "PBE0-D3(BJ)": -0.17, "r²SCAN-D4": -0.29, "B2GP-PLYP-D3(BJ)": -0.18, "CCSD(T)": -0.19}, {"member": "e⁻ + SnMeCl2 → SnCl2⁻ + CH3", "ωB97M-V": -0.62, "PBE0-D3(BJ)": -0.62, "r²SCAN-D4": -0.74, "B2GP-PLYP-D3(BJ)": -0.7, "CCSD(T)": -0.66}], "agreement": {"margin": 0.05, "all methods": {"on_each_member's_sign": {"agree": 14, "disagree": 0, "too_close_to_tell": 2}, "on_each_pair's_order": {"agree": 107, "disagree": 7, "too_close_to_tell": 6}}, "PBE0-D3(BJ) against ωB97M-V": {"on_each_member's_sign": {"agree": 16, "disagree": 0}, "on_each_pair's_order": {"agree": 110, "disagree": 4, "too_close_to_tell": 6}, "mean_difference": 0.0988, "mean_absolute_difference_as_percent_of_the_mean_size": 10.1, "mean_absolute_difference_in_changes_between_members_as_percent_of_their_mean_size": 9.6}, "r²SCAN-D4 against ωB97M-V": {"on_each_member's_sign": {"agree": 14, "disagree": 0, "too_close_to_tell": 2}, "on_each_pair's_order": {"agree": 108, "disagree": 7, "too_close_to_tell": 5}, "mean_difference": 0.0525, "mean_absolute_difference_as_percent_of_the_mean_size": 15.3, "mean_absolute_difference_in_changes_between_members_as_percent_of_their_mean_size": 16.5}, "B2GP-PLYP-D3(BJ) against ωB97M-V": {"on_each_member's_sign": {"agree": 16, "disagree": 0}, "on_each_pair's_order": {"agree": 111, "disagree": 2, "too_close_to_tell": 7}, "mean_difference": -0.000625, "mean_absolute_difference_as_percent_of_the_mean_size": 6.2, "mean_absolute_difference_in_changes_between_members_as_percent_of_their_mean_size": 6.9}, "CCSD(T) against ωB97M-V": {"on_each_member's_sign": {"agree": 15, "disagree": 0, "too_close_to_tell": 1}, "on_each_pair's_order": {"agree": 110, "disagree": 0, "too_close_to_tell": 10}, "mean_difference": -0.0269, "mean_absolute_difference_as_percent_of_the_mean_size": 8.2, "mean_absolute_difference_in_changes_between_members_as_percent_of_their_mean_size": 9.1}}}]}